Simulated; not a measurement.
{"formula": "BaSi7P10", "space_group": "P1", "property": "surface energy and band edges", "of": {"face": "(-2 1 1)", "terminations": ["7 Si, with BaP10 at 0.69 Å beneath it as cut", "BaP10, with 7 Si at 0.69 Å beneath it as cut"]}, "method": {"name": "r²SCAN on a slab", "program": "dft"}, "notes": ["The cut breaks 5.6 Si–P (2.24 to 2.28 Å) and 4.8 Ba–P (3.43 to 3.76 Å) bonds per nm², for the two new faces together.", "The slab's two sides differ, so its energy and stress are their means, and any pair of numbers is in the order of the terminations.", "The slab is bare and stoichiometric. A learned potential (PET-OMat) chose its cut."], "caution": "Some of these results are doubtful; see the notes after them.", "values": {"mean_surface_energy_J_per_m2": null, "ionisation_energy_eV": null, "electron_affinity_eV": null}, "structure": {"cell": {"a": 6.218, "b": 8.157, "c": 8.203, "alpha": 106.8, "beta": 98.75, "gamma": 105.32}, "sites": [["Ba", "1a", -0.002, 0.0011, 0.0004], ["Si", "1a", 0.0407, 0.825, 0.4482], ["Si", "1a", 0.2354, 0.586, 0.0878], ["Si", "1a", 0.4145, 0.2986, 0.7394], ["Si", "1a", 0.4861, 0.6427, 0.5236], ["Si", "1a", 0.5692, 0.0114, 0.3634], ["Si", "1a", 0.6651, 0.3833, 0.1722], ["Si", "1a", 0.9463, 0.4645, 0.6196], ["P", "1a", 0.1008, 0.3566, 0.8182], ["P", "1a", 0.2087, 0.7265, 0.6459], ["P", "1a", 0.2784, 0.092, 0.4575], ["P", "1a", 0.3527, 0.4327, 0.2535], ["P", "1a", 0.4493, 0.8453, 0.0837], ["P", "1a", 0.5436, 0.1678, 0.9136], ["P", "1a", 0.6659, 0.554, 0.7262], ["P", "1a", 0.7554, 0.9069, 0.5576], ["P", "1a", 0.8352, 0.255, 0.3486], ["P", "1a", 0.9178, 0.6393, 0.1659]], "relaxed_in": "r²SCAN", "starting_structure": "a calculated one from the Open Quantum Materials Database", "slab": {"atoms": 108, "thickness_A": 17.8, "surface_cell": {"a": 9.56, "b": 13.13, "gamma": 87.1}}}, "ground_state": {"method": "r²SCAN", "program": "dft", "energy_above_hull_meV_per_atom": 0, "magnetic_order": "none"}, "notes_on_the_results": {"notes": ["As cut, the slab has an electric field inside, from a polar cut or from charge that passes between its sides, and it wasn't relaxed. Another termination of this face needn't have one. Such a field tilts a slab's levels, and makes its energy depend on its thickness. So its figures are unreliable, and none is given as a value.", "The remaining notes are on the crystal's structure and ground state.", "At its size, the gap in r²SCAN is typically 20 to 40% too narrow, by our tests, and can be under half the real one."], "on_the_method": {"known_error": "None applies, since it gives no value."}}, "run_times": {"this_property": ["The learned potential PET-OMat, first guess at the structure, which DFT may not use (18 atoms): 11 s on 4 vCPUs (AMD EPYC).", "The learned potential PET-OMat, screening and relaxations of candidate slabs, 6 runs (at most 128 atoms): from 70 s (1 face) to 10 min (20 faces) on 16 vCPUs, summing to 18 min.", "r²SCAN single point, 51 runs: from 8 s (18 atoms, 54 k-points) to 6.8 min (108 atoms, 36 k-points, cell with vacuum) on 16 vCPUs (AMD EPYC), summing to 94 min.", "r²SCAN single point (18 atoms, 36 k-points): 25 s on 4 vCPUs (AMD EPYC).", "r²SCAN relaxation in a fixed cell, 8 runs (cell with vacuum): from 31 s (36 atoms, 6 k-points, 7 steps) to 3.6 min (108 atoms, 15 k-points, 7 steps) on 16 vCPUs (AMD EPYC), summing to 14 min.", "HSE06 single point with band energies (18 atoms, 45 k-points, bands at 5 k-points): 38 s on 32 vCPUs (AMD EPYC).", "r²SCAN single point with band energies, 2 runs: 8 s (18 atoms, 45 k-points, bands at 1 k-point) and 50 s (54 atoms, 15 k-points, bands at 17 k-points, cell with vacuum) on 16 vCPUs (AMD EPYC).", "r²SCAN single point with band energies (18 atoms, 36 k-points, bands at 1 k-point): 26 s on 4 vCPUs (AMD EPYC).", "HSE06 single point, 2 runs (6 k-points, cell with vacuum): 4.0 min (36 atoms) and 36 min (72 atoms) on 16 vCPUs (AMD EPYC).", "HSE06 single point (72 atoms, 8 k-points, cell with vacuum): 43 min on 32 vCPUs (AMD EPYC).", "Together these used 68 vCPU-hours.", "These runs were for 11 cuts of its faces together."]}}